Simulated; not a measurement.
{"material": "amorphous SiO₂/largely crystalline HfO₂ with an oxide layer of 75% Lu and 25% Pm", "family": "dipole layers between amorphous silica and largely crystalline hafnia", "design": {"dopant": "Pm", "codopant": "Lu", "share": 75}, "added_cations_1e14_per_cm2": {"Lu": 5.44, "Pm": 1.81}, "method": "Learned potentials made this structure. NEP89 quenched the two films, and PET-MAD relaxed them, and then, with every mass set to 25 u, melted the middle of the stack at 5000 K, held it at 3200 K for 4.5 ps, cooled it to 1400 K in 9 ps and then to 100 K, and relaxed it. r²SCAN in our DFT code at 500 eV (PAW, Γ point, dipole correction) then relaxed it for up to 12 steps, towards 0.12 eV/Å. Atoms tagged 0 stayed where the potentials put them, and those tagged 2 moved as one body. The undoped stacks' and crystalline oxides' values were calculated beforehand in our DFT code, with the same PAW files. A threshold shift is the vacuum step of a blank, which is the same stack with a layer of HfO₂, less this stack's. The learned potential is poor for open 4f shells, so it melted La in place of Pm, and only the DFT relaxation tells the two apart. There Pm is trivalent, with its 4f electrons held in the core, so their levels are left out of the gap.", "check_against_measurements": "This method missed its check: for six elements, differences between mean shifts were 0.32 V off, where 0.25 was allowed and predicting no change gives 0.44. That supports a large change's direction, and not its size. The other quantities are unchecked. No measured shift was compared for Lu. No measured shift was compared for Pm.", "limits": "There is no silicon channel, gate metal or fixed charge, and the layer was put at the interface by hand. The potentials have no explicit long-range electrostatics. PET-MAD's energies favour large dipoles more than r²SCAN's do, so it probably exaggerates differences between layers. The slab's free faces can set its gap. The melt's height is fixed by an assumed volume for each oxide, which the added thickness mostly repeats.", "note": "This is one small glass. Its step scatters from glass to glass by 0.6 to 1.2 V, depending on the layer, so only the mean of many is a prediction. A state's shares are as our DFT code divides it among the atoms, and another division would give other shares.", "caution": "Some of these results are doubtful; see the notes after them.", "zero_of_the_shifts": "The blank only adds HfO₂ to HfO₂, which should shift nothing, yet its vacuum step lies 0.26 ± 0.05 V from that of the stack with no layer, for an unknown cause. So the zero of these shifts is unsure by about that much, and those from the blank were mostly more negative than the measured ones.", "threshold_shift_of_all_cells_V": {"mean": -0.288, "standard_error": 0.068, "cells": 128, "mean_from_the_stack_with_no_layer": -0.024}, "r2SCAN": {"vacuum_step_hafnia_less_silica_eV": -1.71, "slab_gap_eV": 4.127, "highest_filled_state_shares": {"Si": 0.02, "O": 0.82, "Hf": 0.01, "Lu": 0.14, "Pm": 0.0}, "lowest_empty_state_shares": {"Si": 0.0, "O": 0.42, "Hf": 0.52, "Lu": 0.01, "Pm": 0.05}, "threshold_shift_V": -0.692, "largest_force_left_eV_per_angstrom": 0.097, "dopants": {"Lu": {"effective_coordination_number": 4.76, "oxygen_bond_angstrom": 2.175, "share_of_its_oxygens_on_Si": 0.62, "share_of_its_oxygens_on_Hf": 0.46}, "Pm": {"effective_coordination_number": 5.7, "oxygen_bond_angstrom": 2.372, "share_of_its_oxygens_on_Si": 0.25, "share_of_its_oxygens_on_Hf": 0.75}}, "Si_O_Si_bridges": 40, "oxygens_on_one_Si": 16, "O_O_bonds": 0}, "structure_from_the_learned_potentials": {"cell_angstrom": [10.5, 10.5, 29.0], "elements": "Si O O O O O Si Si Si O O Si O O O O Si O Si O O Si Si O O O Si O O Si O O Si Si O Si O Si O O Si Si Si O O O O O Si O O O O O O O O O Si O O O Si O Si O Si O O O Si O Hf Hf Hf O O O O O O O O O O O O Hf Hf Hf O O Hf Hf Hf O Hf Hf O Hf Hf O O O O O Hf O O O Hf Hf O Hf O O O Hf O Hf O O O O O O O O Hf O O O O O O Hf Hf Hf O Hf O O O O Lu O O O O Pm O O Lu Lu O O O Pm O O Lu Lu O Lu", "tags": "11100010111010010101100000010100011110001100100101010010101101101001010122221122211221111112112221212121112211112111221221111222221221212221112211111111111111111111", "positions_angstrom": [[9.177, 5.336, 11.573], [8.758, 5.163, 10.023], [6.236, 8.906, 10.045], [1.648, 9.165, 5.744], [3.771, 7.743, 5.366], [7.476, 1.032, 6.007], [0.037, 3.078, 13.053], [8.667, 5.42, 8.42], [3.745, 4.671, 15.437], [2.095, 0.021, 12.019], [5.933, 2.746, 11.52], [5.131, 8.196, 6.153], [2.982, 8.686, 13.962], [7.151, 5.95, 8.3], [3.136, 3.356, 7.309], [8.137, 8.009, 15.572], [9.757, 3.975, 6.398], [0.25, 5.721, 11.481], [4.71, 3.02, 7.281], [3.477, 2.711, 11.019], [1.683, 4.309, 9.594], [0.182, 9.459, 6.36], [2.316, 7.725, 6.062], [6.136, 0.165, 8.029], [9.752, 8.157, 6.022], [8.655, 4.036, 7.586], [6.038, 0.501, 6.469], [4.415, 9.233, 12.037], [9.465, 2.635, 5.592], [1.636, 4.822, 11.189], [4.958, 1.707, 6.343], [1.26, 6.576, 5.643], [10.224, 6.617, 6.207], [5.073, 8.27, 10.929], [5.975, 7.042, 14.372], [4.835, 2.262, 10.338], [10.375, 1.525, 12.607], [5.891, 5.716, 7.311], [1.317, 1.88, 8.611], [0.708, 3.971, 7.115], [6.318, 10.48, 9.61], [6.925, 7.255, 13.016], [0.189, 0.71, 8.769], [9.818, 6.382, 7.779], [10.278, 9.429, 12.518], [0.458, 9.828, 7.936], [9.933, 0.17, 5.644], [4.972, 0.646, 10.25], [9.016, 1.282, 6.36], [8.114, 6.168, 12.49], [6.062, 6.858, 6.137], [0.053, 0.408, 10.322], [9.345, 1.273, 7.981], [4.539, 5.926, 8.203], [3.825, 7.705, 10.041], [2.402, 7.455, 7.672], [9.21, 3.768, 12.244], [9.585, 5.311, 5.469], [3.28, 9.937, 12.956], [7.823, 1.05, 13.658], [4.741, 8.423, 7.724], [5.686, 7.044, 11.854], [9.708, 3.721, 16.103], [5.104, 2.772, 8.825], [0.491, 0.147, 11.86], [5.697, 9.625, 5.646], [1.774, 3.389, 8.18], [2.877, 5.644, 11.75], [5.662, 4.224, 6.711], [4.543, 4.766, 13.985], [3.788, 7.325, 8.479], [7.614, 0.656, 10.237], [4.316, 4.289, 23.194], [7.816, 9.542, 23.212], [6.066, 1.625, 22.098], [7.816, 0.51, 21.82], [4.439, 9.711, 18.039], [8.946, 0.453, 15.899], [6.068, 8.247, 23.582], [4.317, 3.036, 21.61], [7.82, 8.291, 21.627], [0.89, 7.047, 18.018], [2.612, 0.22, 16.378], [6.064, 5.437, 23.627], [6.063, 0.191, 23.634], [5.9, 0.329, 16.148], [9.405, 1.747, 19.927], [9.624, 7.237, 16.64], [4.474, 8.163, 19.41], [7.699, 8.272, 19.488], [6.052, 7.003, 20.027], [4.316, 0.509, 21.812], [0.634, 2.651, 19.284], [0.454, 8.746, 19.438], [4.316, 9.544, 23.209], [0.816, 0.51, 21.813], [0.816, 4.291, 23.2], [7.912, 3.146, 19.51], [4.318, 8.289, 21.626], [4.11, 1.453, 15.71], [7.815, 4.289, 23.198], [8.013, 6.927, 17.961], [2.566, 0.193, 23.63], [0.766, 0.679, 18.511], [10.246, 9.082, 17.515], [8.069, 3.604, 15.914], [2.568, 6.879, 22.107], [9.563, 2.997, 23.573], [2.454, 9.213, 19.376], [9.985, 5.274, 16.395], [2.786, 0.437, 18.389], [0.846, 5.717, 19.473], [9.569, 8.25, 23.583], [6.028, 0.503, 18.465], [9.777, 4.287, 19.541], [9.229, 9.688, 19.729], [7.817, 5.765, 21.814], [9.565, 1.628, 22.102], [1.906, 4.183, 18.798], [9.568, 6.88, 22.108], [2.568, 5.438, 23.627], [7.622, 1.767, 17.895], [9.756, 7.113, 20.02], [6.561, 4.419, 18.82], [2.555, 1.864, 19.897], [2.567, 2.998, 23.565], [0.812, 3.037, 21.616], [9.567, 0.193, 23.634], [2.566, 1.626, 22.096], [7.816, 3.038, 21.612], [5.216, 7.338, 17.517], [9.566, 5.438, 23.628], [0.818, 5.762, 21.814], [2.916, 6.081, 15.296], [0.816, 8.288, 21.626], [7.344, 1.724, 15.432], [0.816, 9.544, 23.208], [6.067, 6.88, 22.106], [6.065, 2.995, 23.567], [9.296, 0.413, 17.866], [6.148, 1.933, 19.969], [0.221, 8.038, 15.139], [4.318, 5.762, 21.809], [2.566, 8.25, 23.58], [7.865, 1.907, 11.805], [7.486, 8.728, 13.04], [10.375, 3.283, 14.637], [2.62, 6.674, 20.016], [3.063, 3.169, 15.264], [4.258, 3.746, 19.264], [4.61, 4.619, 16.809], [10.206, 2.709, 17.316], [6.51, 5.577, 17.117], [6.26, 8.644, 16.134], [5.608, 2.449, 14.716], [1.39, 3.627, 12.368], [3.811, 0.756, 13.759], [2.161, 8.248, 16.099], [7.471, 9.614, 17.855], [4.352, 1.79, 17.82], [9.096, 9.459, 14.202], [3.859, 6.665, 13.307], [6.024, 9.521, 19.887], [4.188, 2.935, 12.992]]}, "structure_after_r2SCAN": {"cell_angstrom": [10.5, 10.5, 29.0], "elements": "Si O O O O O Si Si Si O O Si O O O O Si O Si O O Si Si O O O Si O O Si O O Si Si O Si O Si O O Si Si Si O O O O O Si O O O O O O O O O Si O O O Si O Si O Si O O O Si O Hf Hf Hf O O O O O O O O O O O O Hf Hf Hf O O Hf Hf Hf O Hf Hf O Hf Hf O O O O O Hf O O O Hf Hf O Hf O O O Hf O Hf O O O O O O O O Hf O O O O O O Hf Hf Hf O Hf O O O O Lu O O O O Pm O O Lu Lu O O O Pm O O Lu Lu O Lu", "tags": "11100010111010010101100000010100011110001100100101010010101101101001010122221122211221111112112221212121112211112111221221111222221221212221112211111111111111111111", "positions_angstrom": [[9.277, 5.12, 11.538], [8.824, 5.083, 9.999], [6.27, 8.789, 9.942], [1.648, 9.165, 5.744], [3.771, 7.743, 5.366], [7.476, 1.032, 6.007], [0.139, 2.832, 13.017], [8.667, 5.42, 8.42], [3.529, 4.339, 15.352], [2.162, -0.373, 11.721], [5.811, 2.654, 11.483], [5.131, 8.196, 6.153], [2.972, 8.404, 13.768], [7.151, 5.95, 8.3], [3.136, 3.356, 7.309], [8.089, 7.599, 15.228], [9.757, 3.975, 6.398], [0.328, 5.563, 11.527], [4.71, 3.02, 7.281], [3.363, 2.512, 10.898], [1.673, 4.277, 9.577], [0.182, 9.459, 6.36], [2.316, 7.725, 6.062], [6.136, 0.165, 8.029], [9.752, 8.157, 6.022], [8.655, 4.036, 7.586], [6.038, 0.501, 6.469], [4.61, 9.032, 12.04], [9.465, 2.635, 5.592], [1.694, 4.66, 11.177], [4.958, 1.707, 6.343], [1.26, 6.576, 5.643], [10.224, 6.617, 6.207], [5.162, 8.098, 10.852], [5.944, 6.768, 14.095], [4.766, 2.145, 10.273], [10.69, 1.253, 12.734], [5.891, 5.716, 7.311], [1.317, 1.88, 8.611], [0.708, 3.971, 7.115], [6.315, 10.378, 9.582], [6.951, 6.967, 12.794], [0.189, 0.71, 8.769], [9.818, 6.382, 7.779], [10.329, 9.202, 12.332], [0.458, 9.828, 7.936], [9.933, 0.17, 5.644], [4.96, 0.534, 10.213], [9.016, 1.282, 6.36], [8.155, 5.841, 12.474], [6.062, 6.858, 6.137], [0.019, 0.445, 10.326], [9.345, 1.273, 7.981], [4.539, 5.926, 8.203], [3.814, 7.666, 10.044], [2.402, 7.455, 7.672], [9.354, 3.504, 12.11], [9.585, 5.311, 5.469], [3.302, 9.652, 12.758], [7.815, 0.886, 13.464], [4.741, 8.423, 7.724], [5.757, 6.762, 11.608], [9.665, 3.265, 16.067], [5.104, 2.772, 8.825], [0.572, -0.051, 11.764], [5.697, 9.625, 5.646], [1.774, 3.389, 8.18], [3.008, 5.393, 11.664], [5.662, 4.224, 6.711], [4.499, 4.498, 14.02], [3.788, 7.325, 8.479], [7.615, 0.552, 10.195], [4.127, 3.53, 22.816], [7.627, 8.782, 22.834], [5.876, 0.865, 21.719], [7.627, -0.25, 21.441], [4.267, 9.123, 17.662], [8.791, -0.027, 15.65], [5.878, 7.488, 23.203], [4.128, 2.277, 21.231], [7.63, 7.531, 21.248], [0.9, 6.666, 17.578], [2.445, -0.229, 16.09], [5.874, 4.677, 23.248], [5.873, -0.569, 23.255], [5.753, -0.137, 15.841], [9.194, 1.052, 19.552], [9.526, 6.761, 16.294], [4.301, 7.523, 19.023], [7.535, 7.644, 19.135], [5.88, 6.325, 19.638], [4.127, -0.251, 21.434], [0.486, 1.986, 19.045], [0.362, 8.106, 19.139], [4.126, 8.784, 22.831], [0.626, -0.249, 21.434], [0.626, 3.531, 22.821], [7.747, 2.539, 19.192], [4.129, 7.529, 21.247], [3.966, 1.074, 15.498], [7.625, 3.529, 22.819], [7.831, 6.383, 17.531], [2.376, -0.566, 23.252], [0.62, -0.012, 18.275], [10.05, 8.519, 17.168], [8.025, 3.252, 15.843], [2.378, 6.12, 21.728], [9.373, 2.238, 23.194], [2.358, 8.622, 19.12], [10.094, 4.712, 16.688], [2.638, -0.165, 18.095], [0.614, 5.079, 18.774], [9.38, 7.49, 23.204], [5.852, -0.096, 18.139], [9.583, 3.597, 19.227], [9.1, 8.987, 19.439], [7.627, 5.005, 21.436], [9.376, 0.868, 21.723], [1.752, 3.468, 18.467], [9.378, 6.121, 21.729], [2.378, 4.678, 23.249], [7.438, 1.216, 17.563], [9.633, 6.409, 19.577], [6.305, 3.753, 18.599], [2.416, 1.216, 19.594], [2.378, 2.238, 23.186], [0.622, 2.278, 21.237], [9.378, -0.567, 23.256], [2.377, 0.867, 21.717], [7.626, 2.278, 21.234], [5.094, 6.815, 17.172], [9.376, 4.678, 23.249], [0.628, 5.002, 21.435], [2.745, 5.767, 15.156], [0.627, 7.528, 21.247], [7.232, 1.336, 15.278], [0.626, 8.784, 22.83], [5.877, 6.12, 21.727], [5.875, 2.236, 23.188], [9.135, -0.176, 17.616], [5.962, 1.247, 19.638], [0.106, 7.471, 14.762], [4.128, 5.003, 21.43], [2.377, 7.49, 23.201], [7.76, 1.877, 11.696], [7.498, 8.44, 12.722], [10.345, 3.126, 14.566], [2.354, 5.976, 19.612], [2.898, 2.828, 15.053], [4.04, 3.084, 19.012], [4.279, 4.186, 16.78], [10.102, 2.047, 17.07], [6.3, 4.975, 16.948], [6.184, 8.152, 15.864], [5.495, 2.151, 14.676], [1.479, 3.478, 12.377], [3.696, 0.522, 13.541], [1.963, 7.895, 15.766], [7.346, 9.069, 17.57], [4.183, 1.246, 17.575], [9.061, 9.106, 13.946], [3.91, 6.404, 13.231], [5.838, 8.859, 19.525], [4.012, 2.738, 12.899]]}, "notes_on_the_results": {"known_limit": "Where our DFT code holds a lanthanide's 4f shell in the core, it uses pslibrary's PAW files with an added f projector. That projector was set by agreement with VASP, so a repeat in VASP isn't wholly independent. "}, "run_times": ["melt and quench of 2 cells with the learned potential PET-MAD, 64 runs (164 atoms): 2,552 to 5,030 s each on 4 vCPUs (AMD EPYC, Intel Xeon).", "r²SCAN relaxation in our DFT code, 128 runs (164 atoms): 147 to 1,136 s each on 16 vCPUs (AMD EPYC, Intel Xeon).", "HSE06 single point in our DFT code, 4 runs (164 atoms): 464 to 1,301 s each on 16 vCPUs (AMD EPYC, Intel Xeon)."]}